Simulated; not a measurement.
{"formula": "TiRu5Al4", "space_group": "P4/mmm", "property": "relaxed structure and formation energy", "method": {"name": "r²SCAN", "program": "dft", "known_error": "On alloys and other crystals with few anions or none in our tests, it missed measured formation enthalpies by 0.05 eV per atom and volumes by 1.5% on average. Its competing phases and elements may have used any of our builds. Put on one zero, their energies agreed within 0.13 meV per atom in nine of ten, but about one magnetic run in fifty ended in another state."}, "notes": ["A learned potential took the relaxation's first steps, and DFT finished it. No distortion of lower symmetry was looked for, except any that an order of spins or orbitals brings, so the crystal may be unstable against one.", "The hull is built from a list of measured and predicted phases of these elements, in the same method. Most of those were relaxed by a learned potential and then loosely by DFT, which in a few left the potential's cell as it was.", "In our tests the cohesive energies of 22 transition metals missed by 0.4 eV per atom on average, and a compound carries its elements' errors in proportion.", "The states at the Fermi level are averaged over about 0.1 eV.", "A label such as Ru1 counts that element's sites, in the structure's order.", "The formation energy is relative to ω-Ti (lower in r²SCAN than its usual form), hcp Ru and fcc Al.", "Our list of phases has no other structure of this formula, so none was compared."], "values": {"formation_energy_eV_per_atom": -0.753, "energy_above_hull_meV_per_atom": 20, "cohesive_energy_eV_per_atom": 5.81, "band_gap_eV": 0.0, "states_at_fermi_level_per_eV_per_atom": 0.7, "unenhanced_sommerfeld_coefficient_mJ_per_K2_per_mol_of_atoms": 1.65, "density_g_per_cm3": 8.13, "volume_Å3_per_atom": 13.5, "magnetic_order": "none", "dimensions_of_bonding": 3, "is_polar": false, "nearest_neighbours_Å": {"Ru–Al": 2.58, "Ti–Ru": 2.61}, "neighbours": {"Ti": "8 Ru at 2.61 Å, 4 Ti at 3.01 Å and 2 Al at 3.03 Å", "Ru1": "8 Al at 2.59 Å and 6 Ru (2 at 2.97 and 4 at 3.01 Å)", "Ru2": "4 Al at 2.61 Å, 4 Ti at 2.61 Å and 6 Ru (1 at 2.98, 4 at 3.01 and 1 at 3.04 Å)", "Ru3": "8 Al (4 at 2.58 and 4 at 2.59 Å) and 6 Ru (1 at 2.97, 1 at 2.98 and 4 at 3.01 Å)", "Al1": "8 Ru (4 at 2.58 and 4 at 2.61 Å), 5 Al (1 at 2.95 and 4 at 3.01 Å) and 1 Ti at 3.03 Å", "Al2": "8 Ru at 2.59 Å and 6 Al (1 at 2.95, 1 at 2.97 and 4 at 3.01 Å)"}, "lowest_mixture_of_other_formulas": [{"formula": "TiRu6Al5", "space_group": "Cmmm", "share_of_atoms": 0.6, "formation_energy_eV_per_atom": -0.764, "structure_is_from": "Alexandria"}, {"formula": "TiRu4Al3", "space_group": "I4/mmm", "share_of_atoms": 0.4, "formation_energy_eV_per_atom": -0.787, "structure_is_from": "Alexandria"}], "energy_above_that_mixture_meV_per_atom": 20}, "structure": {"cell": {"a": 3.007, "c": 14.939}, "sites": [["Ti", "1a", 0, 0, 0], ["Ru", "1d", 0.5, 0.5, 0.5], ["Ru", "2h", 0.5, 0.5, 0.1018], ["Ru", "2h", 0.5, 0.5, 0.3011], ["Al", "2g", 0, 0, 0.2029], ["Al", "2g", 0, 0, 0.4006]], "relaxed_in": "r²SCAN", "before_relaxation": {"source": "a calculated one from the Alexandria database", "space_group": "P4/mmm", "cell": {"a": 3.028, "c": 15.049}, "sites": [["Ti", "1a", 0, 0, 0], ["Ru", "1d", 0.5, 0.5, 0.5], ["Ru", "2h", 0.5, 0.5, 0.1012], ["Ru", "2h", 0.5, 0.5, 0.3006], ["Al", "2g", 0, 0, 0.2023], ["Al", "2g", 0, 0, 0.4003]]}}, "notes_on_the_results": {"notes": ["No lower state came from starting with parallel or opposed spins. The first, coarse run had moments, which died in the relaxation."]}, "run_times": {"relaxation_and_ground_state": ["The learned potential PET-MAD, first guess at the structure, which DFT may not use (10 atoms): 13 s on 4 vCPUs (AMD EPYC).", "r²SCAN single point, 10 runs: from 5 s (10 atoms, 256 k-points, light settings) to 33 s (20 atoms, 128 k-points, spin-polarised, light settings) on 4 vCPUs (AMD EPYC), summing to 2.7 min.", "r²SCAN single point (20 atoms, 128 k-points, spin-polarised, light settings): 12 s on 16 vCPUs (AMD EPYC).", "r²SCAN relaxation, 2 runs (10 atoms, 288 k-points, spin-polarised, 4 steps): 11 s each on 16 vCPUs (AMD EPYC).", "r²SCAN single point with band energies (10 atoms, 324 k-points, bands at 169 k-points): 6 s on 16 vCPUs (AMD EPYC).", "Together these used 22 vCPU-minutes."]}}